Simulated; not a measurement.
{"formula": "MgSnTeO6", "space_group": "P321", "property": "Seebeck coefficient against doping and temperature", "of": {"carriers": "holes"}, "method": {"name": "Boltzmann equation at a constant relaxation time, on HSE06's bands with spin–orbit coupling, as our own script fitted them to its levels and r²SCAN's", "program": "The DFT code and BoltzTraP2 26.3.1", "known_error": "In our only tests with gaps over 1 eV in r²SCAN, on three oxides and TiCoSb, whose gaps reach 2.2 eV, it fell short of all 14 measured coefficients, typically by a third."}, "notes": ["BoltzTraP2 interpolated the bands from 51 k-points that symmetry leaves distinct, and misses further points near the edges by about 3 meV.", "Each mass is that of one parabolic band with as many holes and the same conductivity or Seebeck coefficient.", "The values without an axis are for grains of all orientations side by side.", "While one sign of carrier conducts, the coefficient depends on how the relaxation time changes with energy, and not on its length. The second set of values has scattering in proportion to the density of states, which in doped crystals missed measurements by more, nearly always falling short, and sometimes had the wrong sign.", "Doping only moves the Fermi level in the static crystal's bands, which is crude at 10²¹ per cm³. Phonon drag and polarons are left out, and whether the crystal can be so doped or so heated isn't calculated.", "The remaining notes are on the crystal's structure and ground state.", "The gap in r²SCAN is typically 20 to 30% too narrow, by our tests."], "caution": "Some of these results are doubtful; see the notes after them.", "values": {"net_doping_per_cm3": [1e+18, 1e+19, 1e+20, 1e+21], "seebeck_coefficient_microvolt_per_K": {"300 K": [815, 617, 418, 218], "600 K": [857, 659, 460, 261], "900 K": [885, 687, 489, 290]}, "seebeck_coefficient_with_scattering_by_density_of_states_microvolt_per_K": {"300 K": [806, 608, 409, 214], "600 K": [874, 675, 477, 280], "900 K": [903, 705, 506, 308]}, "seebeck_coefficient_by_axis_microvolt_per_K": {"a": {"300 K": [820, 622, 424, 232], "600 K": [910, 711, 513, 317], "900 K": [946, 748, 549, 351]}, "c": {"300 K": [814, 616, 417, 216], "600 K": [848, 650, 451, 251], "900 K": [871, 673, 474, 275]}}, "conductivity_over_relaxation_time_1e18_per_ohm_m_s": {"300 K": [0.0028, 0.028, 0.28, 2.6], "600 K": [0.0019, 0.019, 0.19, 1.8], "900 K": [0.0015, 0.015, 0.15, 1.5]}, "conductivity_over_relaxation_time_by_axis_1e18_per_ohm_m_s": {"a": {"300 K": [0.00047, 0.0047, 0.047, 0.44], "600 K": [0.00041, 0.0041, 0.041, 0.41], "900 K": [0.00044, 0.0044, 0.044, 0.44]}, "c": {"300 K": [0.0074, 0.074, 0.74, 7.1], "600 K": [0.0049, 0.049, 0.49, 4.7], "900 K": [0.0038, 0.038, 0.37, 3.6]}}, "fermi_level_below_the_valence_band_top_eV": {"300 K": [-0.2, -0.14, -0.08, -0.02], "600 K": [-0.44, -0.32, -0.2, -0.08], "900 K": [-0.69, -0.51, -0.33, -0.15]}, "conductivity_mass_in_electron_masses": {"300 K": [10, 10, 10, 11], "600 K": [15, 15, 15, 15], "900 K": [18, 18, 18, 19]}, "seebeck_mass_in_electron_masses": {"300 K": [12, 12, 12, 11], "600 K": [8.3, 8.3, 8.3, 8.0], "900 K": [6.9, 6.9, 6.9, 6.7]}, "highest_power_factor_over_relaxation_time_1e10_W_per_m_K2_s": {"300 K": 12, "600 K": 12, "900 K": 13}, "doping_at_that_power_factor_per_cm3": {"300 K": 1e+21, "600 K": 1e+21, "900 K": 1e+21}, "seebeck_coefficient_at_that_power_factor_microvolt_per_K": {"300 K": 218, "600 K": 261, "900 K": 290}, "gap_of_these_bands_eV": 4.07}, "structure": {"cell": {"a": 8.748, "c": 4.696}, "sites": [["Mg", "3e", 0.3669, 0, 0], ["Sn", "3f", 0.6979, 0, 0.5], ["Te", "1a", 0, 0, 0], ["Te", "2d", "1/3", "2/3", 0.4879], ["O", "6g", 0.0937, 0.2105, 0.2246], ["O", "6g", 0.1227, 0.5845, 0.2639], ["O", "6g", 0.2211, 0.454, 0.7173]], "relaxed_in": "r²SCAN", "starting_structure": "a guess, made by putting other elements into another crystal's structure, and relaxing or resizing it with learned potentials"}, "ground_state": {"method": "r²SCAN", "program": "dft", "energy_above_hull_meV_per_atom": 0, "magnetic_order": "none"}, "notes_on_the_results": {"notes": ["The holes are so heavy that they may hop rather than move in bands, which the calculation assumes.", "The bands are r²SCAN's, corrected by a fit to HSE06's own levels at 36 k-points. Near the edges the fit misses a point that is left out of it by about 4 meV, on average.", "The bands have a gap of 4.07 eV, against a gap of 2.94 eV in r²SCAN with spin–orbit coupling.", "Within 0.3 eV of their top, the valence bands have maxima at a point near k = (0, 0.46, 0.31) (2 valleys), at a point near k = (0, 0.19, 0.29) (2 valleys, 0.03 eV lower), at M (3 valleys, 0.10 eV lower), at A (one valley, 0.13 eV lower) and further off at other points. Here k is in the reciprocal axes of the conventional cell. Valleys with a barrier of under 15 meV between them count as one.", "The highest power factor is sought among the dopings of 10¹⁷ to 10²¹ per cm³ that give the coefficient the carriers' own sign, and leave the Fermi level within 0.5 eV of the gap. At 300, 600 and 900 K it is still rising at one of those limits."]}, "run_times": {"this_property": ["r²SCAN+SOC single point with band energies, 5 runs (27 atoms, 36 k-points): from 14 s (bands at 8 k-points) to 2.6 min (bands at 48 k-points) on 16 vCPUs, summing to 5.5 min.", "Gaussian-process model of a hybrid's correction to the bands, 3 runs: 1 to 2 s each on 4 vCPUs (AMD EPYC), summing to 4 s.", "HSE06+SOC single point with band energies, 5 runs (27 atoms, 16 k-points, bands at 6 k-points, light settings): 4.4 to 6.5 min each on 32 vCPUs (Intel Xeon), summing to 28 min.", "BoltzTraP2, band interpolation and Boltzmann transport (27 atoms, 38 bands, 51 irreducible k-points): 8 s on 4 vCPUs (AMD EPYC).", "BoltzTraP2, band interpolation and search for valleys (27 atoms, 38 bands, 51 irreducible k-points): 3 s on 4 vCPUs (AMD EPYC).", "Together these used 17 vCPU-hours."]}}